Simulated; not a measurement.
{"subject": "A step of wet etching: the Ga–As bond of Ga(OH)₂(H₂O)–AsH₂, attacked in water by H₃O⁺ (hydrolysis), with 6 further water molecules", "context": "The cluster is a free molecule that stands for one site of GaAs, with no lattice to hold it. A metal starts with at most four neighbours here, fewer than it has in many solids, and so may react far more easily than its film. Its levels include its uptake of water, which is taken to be fast, so they aren't like for like with a nonmetal's. It can take up only the case's own few waters, which it shares with any second metal, so it may still have too few. The etchant is met in acid baths. Clusters and etchants are crossed systematically, so this needn't be a workable etch, and one step's rate isn't a film's etch rate.", "cluster_smiles": "[OH][Ga:1]([OH])(<-[OH2])[AsH2:2]", "etchant_smiles": "[OH3+:3]", "numbered_atoms": "1 is the centre, 2 leaves it, and 3 or an atom like it attacks. Protons on N, O, S and halogens are free to move, so the names are of the starting forms.", "total_charge": 1, "method": {"search": "A learned potential (OrbMol-v2), with a correction for the solvent that we fitted to DFT, searched at random for the complexes, intermediates and saddles, with protons passing directly or by way of the other molecules. It kept only paths on which the named etchant breaks the named bond, though a water may bind the centre too, and which leave the cluster's other bonds whole. So an attack by another of the molecules, on another bond or on a capping group may be faster. Most of that search ran on a quicker network that we taught to copy the potential, which then refined the lowest. A second search tried more of the waters on each metal, and other ways of sharing them and their protons, at the minima and saddles of the likelier paths, and a third did so again at those that then seemed to decide the barrier. DFT converged those that seemed clearly lower, and ωB97M-V chose among them. B3LYP-D4 binds each of a metal's ligands about 10 kJ/mol more weakly than ωB97M-V. That, and its liking for H₃O⁺, were then allowed for in choosing those forms, the paths and the side wells. All structures are closed shells, so no path by way of radicals, or of the solid's own electrons and holes, was searched.", "structures_and_vibrations": "B3LYP-D4 in PySCF, in a C-PCM continuum of water with SMD's radii (but at least 2 Å for metals), then converged the lowest candidates, followed each saddle downhill to both its ends by relaxations in short steps, and gave the vibrations, by differences of its forces. Its basis is def2-SVP on H to F, and def2-TZVP on heavier atoms without the main groups' f functions, with diffuse functions on N, chalcogens and halogens. Every structure, vibration and energy here is from DFT or beyond. ", "energies": "Final energies are single points by PySCF, in the def2-TZVPD basis with density fitting, in SMD's continuum of water at 25 °C, with SMD18's radii for Br and I and at least 2 Å for each metal. Elements past Kr have def2's scalar-relativistic core potentials, and there is no other relativity, no spin–orbit coupling and no counterpoise correction. The second continuum is C-PCM, with 1.2 times the van der Waals radii (1.32 Å for H, and at least 2.4 Å for metals) and no surface tensions. The values in a vacuum are on the same structures. There most ions with two or more negative charges don't bind their last electrons, which only the basis holds in. CCSD(T) is a composite estimate of its basis limit in a vacuum, with ωB97M-V's solvation energy added: Hartree–Fock in quadruple zeta, MP2's correlation extrapolated from triple and quadruple zeta (both by PySCF), and Psi4's DLPNO-CCSD(T) less its local MP2 in triple zeta, with its normal cut-offs, but for a tight one on pairs and looser ones on triples. The bases are jun-cc-pV(n+d)Z for H, B to F and Al to Cl, cc-pwCVnZ for the d block, and aug-cc-pwCVnZ less its highest diffuse shell for the heavier p block, with core potentials from Cu on. The d block's outer cores and the heavier p block's d shells are correlated, and other cores are frozen. On 14 small reactions of ours, the local approximation was 0.014 eV (0.6% of their mean size) from canonical CCSD(T) on average, and at most 0.04 eV (3%), and bound every complex a little too weakly.", "charges_and_bond_orders": "Charges, Wiberg's bond orders (both in intrinsic atomic orbitals) and frontier levels are ωB97M-V's in SMD. Atoms are numbered by their lines in that point's own structure, and angles are in degrees.", "free_energies": "A free energy adds to each method's energy the zero-point and thermal terms of a rigid rotor and harmonic oscillator, with Grimme's free-rotor entropy for soft modes, at 1 mol/L. Each state is the lowest arrangement that was found for it, with no symmetry number or entropy of conformers, so values are for one bond. Changes of conformer and of hydrogen bonds, the moves of protons away from an intermediate's centre or within the reactants' and products' complexes, and a metal's uptake of water are all taken to be fast.", "barriers_and_rates": "The barrier is the largest rise in free energy along the path, from the separate reactants, their complex, or any intermediate that is reached before that rise's top. B3LYP-D4, with estimated thermal terms, judges which minima off the path are so reached. But where such a minimum seemed deep enough to raise the barrier, and its way in lay within about 30 kJ/mol of that top, ωB97M-V at 25 °C settles it for all methods. Every method's barrier is along the path that is lowest by ωB97M-V, which needn't be its own lowest. Rates are Eyring's, with no tunnelling or recrossing. The continuum is that of pure water at 25 °C at every temperature, which is a rough stand-in for a hot or concentrated bath, and its own entropy is counted in the energy. Bringing molecules together costs a gas's entropy here, so a barrier from the separate reactants probably grows too fast with temperature, by roughly 15 kJ/mol in 100 K, and these rates give no reliable activation energy."}, "known_errors": "These calculations missed their check against measurements, in every method. On 31 measured rates of molecules in water, ωB97M-V's barriers are 13 kJ/mol (17%) off on average, which is over a hundredfold in rate. It orders 49 of 53 clearly different pairs of molecules' rates rightly, but its differences are about as far off as the measured ones are large. Against 19 etch rates of Si, Ge and their compounds, each taken as one site's barrier, it's 27 kJ/mol (30%) off, and orders only 16 of 21 clear pairs rightly, so it doesn't predict selectivities. Its 22 activation energies are 30 kJ/mol (51%) too low on average. No molecule tested an oxidation, fluoride's attack on Si, or any bond of Si or Ge but Si–O, and nothing tested HfO₂, ZrO₂, a low-k film or any III–V compound but AlN. For metals, ωB97M-V's barriers are 15 kJ/mol (29%) too low on average for eight exchanges on dissolved Al and Ga. Against nine etch rates of metals' oxides they are 44 (54%) too low, and order only 8 of 14 clear pairs rightly. Water's own path also runs in such a bath, so a barrier above water's doesn't mean that this etchant slows the step. In our own tests, three new searches in place of the one, with an earlier and less thorough way of following them up, moved 102 barriers by 4 kJ/mol (6%) on average, 13 of them by over 10, and by at most 26. Converging and vibrating the structures again in a triple-zeta basis on every atom moved 21 smaller cases' barriers by 1.2 kJ/mol (1.4%) on average, and by at most 4. The forces leave out the grid's response. Adding it, on a finer grid, moved 34 structures' free energies by 0.3 kJ/mol on average (0.4% of a typical barrier), and by at most 3.", "separate_reactants": {"about": "The zero of every level is the cluster alone at 1 mol/L, and the etchant together with its waters at 1 mol/L, each in the continuum. Its metal has taken up no more water there, so the other levels include any that it then binds. The etchant's waters are arranged as in a further search, for forms with fewer hydrogen bonds, whose softer vibrations lower the free energy. ", "cluster": {"centre": "Ga2", "centre's_charge": 1.08, "centre's_neighbours": [{"atoms": "Ga2–As5", "group": "AsH₂, which leaves", "length_ang": 2.428, "bond_order": 0.95, "charge": -0.14}, {"atoms": "Ga2–O1", "group": "OH", "length_ang": 1.856, "bond_order": 0.68, "charge": -0.94, "hydrogen_bonds_accepted": 0, "angle_from_the_leaving_atom": 122}, {"atoms": "Ga2–O3", "group": "OH₂", "length_ang": 2.097, "bond_order": 0.33, "charge": -0.68, "hydrogen_bonds_accepted": 0, "angle_from_the_leaving_atom": 106}, {"atoms": "Ga2–O4", "group": "OH", "length_ang": 1.854, "bond_order": 0.68, "charge": -0.94, "hydrogen_bonds_accepted": 0, "angle_from_the_leaving_atom": 123}], "highest_filled_eV": -8.891, "lowest_empty_eV": 0.555}, "etchant_with_its_waters": {"molecules": "H₃O⁺ + 6 H₂O", "highest_filled_eV": -11.662, "imaginary_modes_counted_as_real_per_cm": ["61i", "9i"]}}, "mechanism": "hydrolysis, in which the metal's uptake of water isn't counted as a step of its own", "lowest_path_found": [{"point": "the reactants' complex", "molecules": "AsGaH₇O₃⁺ + 7 H₂O", "free_energy_at_25_C_kJ_per_mol": {"ωB97M-V": -23.9, "PBE0-D3(BJ)": -33.1, "r²SCAN-D4": -32.4, "LC-ωPBE-D3(BJ)": -20.8, "ωB97M-V in C-PCM": -37.8}, "energy_without_thermal_terms_by_ωB97M-V_kJ_per_mol": -118.2, "centre": "Ga2", "centre's_charge": 1.08, "centre's_neighbours": [{"atoms": "Ga2–As5", "group": "AsH₂, which leaves", "length_ang": 2.415, "bond_order": 1.01, "charge": -0.09}, {"atoms": "Ga2–O1", "group": "OH", "length_ang": 1.859, "bond_order": 0.66, "charge": -0.88, "hydrogen_bonds_accepted": 1, "angle_from_the_leaving_atom": 129}, {"atoms": "Ga2–O3", "group": "OH₂", "length_ang": 1.955, "bond_order": 0.46, "charge": -0.72, "hydrogen_bonds_accepted": 0, "angle_from_the_leaving_atom": 110}, {"atoms": "Ga2–O4", "group": "OH₂", "length_ang": 1.953, "bond_order": 0.47, "charge": -0.72, "hydrogen_bonds_accepted": 0, "angle_from_the_leaving_atom": 111}]}, {"point": "saddle 1", "what": "Between the two ends of its descents, H20 moves from O6 to As5, H21 moves from O12 to O6 and H32 moves from O7 to O12.", "unstable_mode_per_cm": "1072i", "that_mode_mostly_changes": ["O6–H20", "As5–H20"], "free_energy_at_25_C_kJ_per_mol": {"ωB97M-V": 57.2, "PBE0-D3(BJ)": 37.3, "r²SCAN-D4": 32.9, "LC-ωPBE-D3(BJ)": 46.5, "ωB97M-V in C-PCM": 62.4}, "energy_without_thermal_terms_by_ωB97M-V_kJ_per_mol": -31.5, "centre": "Ga2", "centre's_charge": 1.15, "centre's_neighbours": [{"atoms": "Ga2–As5", "group": "AsH₃, which leaves", "length_ang": 2.426, "bond_order": 0.85, "charge": 0.15}, {"atoms": "Ga2–O1", "group": "OH", "length_ang": 1.874, "bond_order": 0.61, "charge": -0.85, "hydrogen_bonds_accepted": 2, "angle_from_the_leaving_atom": 111}, {"atoms": "Ga2–O3", "group": "OH₂", "length_ang": 1.946, "bond_order": 0.47, "charge": -0.72, "hydrogen_bonds_accepted": 0, "angle_from_the_leaving_atom": 104}, {"atoms": "Ga2–O4", "group": "OH", "length_ang": 1.855, "bond_order": 0.67, "charge": -0.88, "hydrogen_bonds_accepted": 1, "angle_from_the_leaving_atom": 123}], "other_changing_bonds": [{"atoms": "As5–H20", "length_ang": 1.713, "bond_order": 0.6}, {"atoms": "O6–H20", "length_ang": 1.317, "bond_order": 0.33}]}, {"point": "intermediate 1", "what": "an intermediate with the bond whole, and no new group other than water on the metal", "molecules": "AsGaH₉O₄⁺ + 6 H₂O", "free_energy_at_25_C_kJ_per_mol": {"ωB97M-V": 0.8, "PBE0-D3(BJ)": 3.2, "r²SCAN-D4": -7.6, "LC-ωPBE-D3(BJ)": -1.1, "ωB97M-V in C-PCM": 11.1}, "energy_without_thermal_terms_by_ωB97M-V_kJ_per_mol": -90.5, "centre": "Ga2", "centre's_charge": 1.23, "centre's_neighbours": [{"atoms": "Ga2–As5", "group": "AsH₃, which leaves", "length_ang": 2.724, "bond_order": 0.48, "charge": 0.31}, {"atoms": "Ga2–O1", "group": "OH", "length_ang": 1.865, "bond_order": 0.64, "charge": -0.88, "hydrogen_bonds_accepted": 1, "angle_from_the_leaving_atom": 86}, {"atoms": "Ga2–O3", "group": "OH", "length_ang": 1.853, "bond_order": 0.67, "charge": -0.87, "hydrogen_bonds_accepted": 1, "angle_from_the_leaving_atom": 94}, {"atoms": "Ga2–O4", "group": "OH₂", "length_ang": 1.956, "bond_order": 0.46, "charge": -0.71, "hydrogen_bonds_accepted": 0, "angle_from_the_leaving_atom": 85}, {"atoms": "Ga2–O12", "group": "OH₂", "length_ang": 2.028, "bond_order": 0.39, "charge": -0.71, "hydrogen_bonds_accepted": 0, "angle_from_the_leaving_atom": 175}]}, {"point": "saddle 2", "what": "Between the two ends of its descents, Ga2–As5 breaks.", "unstable_mode_per_cm": "48i", "that_mode_mostly_changes": ["Ga2–As5"], "free_energy_at_25_C_kJ_per_mol": {"ωB97M-V": -0.3, "PBE0-D3(BJ)": 3.0, "r²SCAN-D4": -6.9, "LC-ωPBE-D3(BJ)": 1.2, "ωB97M-V in C-PCM": 7.1}, "energy_without_thermal_terms_by_ωB97M-V_kJ_per_mol": -89.3, "note": "By ωB97M-V, with the thermal terms, it lies under a neighbouring minimum, and so is no barrier from that side.", "centre": "Ga2", "centre's_charge": 1.31, "centre's_neighbours": [{"atoms": "Ga2–As5", "group": "AsH₃, which leaves", "length_ang": 3.125, "bond_order": 0.25, "charge": 0.21}, {"atoms": "Ga2–O1", "group": "OH", "length_ang": 1.843, "bond_order": 0.67, "charge": -0.87, "hydrogen_bonds_accepted": 1, "angle_from_the_leaving_atom": 81}, {"atoms": "Ga2–O3", "group": "OH", "length_ang": 1.835, "bond_order": 0.69, "charge": -0.87, "hydrogen_bonds_accepted": 1, "angle_from_the_leaving_atom": 86}, {"atoms": "Ga2–O4", "group": "OH₂", "length_ang": 1.927, "bond_order": 0.48, "charge": -0.71, "hydrogen_bonds_accepted": 0, "angle_from_the_leaving_atom": 79}, {"atoms": "Ga2–O12", "group": "OH₂", "length_ang": 1.967, "bond_order": 0.44, "charge": -0.71, "hydrogen_bonds_accepted": 0, "angle_from_the_leaving_atom": 176}]}, {"point": "the products' complex", "molecules": "GaH₆O₄⁺ + AsH₃ + 6 H₂O", "free_energy_at_25_C_kJ_per_mol": {"ωB97M-V": -12.1, "PBE0-D3(BJ)": -11.9, "r²SCAN-D4": -19.0, "LC-ωPBE-D3(BJ)": -13.7, "ωB97M-V in C-PCM": -8.9}, "energy_without_thermal_terms_by_ωB97M-V_kJ_per_mol": -90.5, "centre": "Ga2", "centre's_charge": 1.4, "centre's_neighbours": [{"atoms": "Ga2–As5", "group": "AsH₃, which leaves", "length_ang": 3.747, "bond_order": 0.05, "charge": 0.12}, {"atoms": "Ga2–O1", "group": "OH", "length_ang": 1.832, "bond_order": 0.69, "charge": -0.87, "hydrogen_bonds_accepted": 1}, {"atoms": "Ga2–O3", "group": "OH", "length_ang": 1.832, "bond_order": 0.69, "charge": -0.87, "hydrogen_bonds_accepted": 1}, {"atoms": "Ga2–O4", "group": "OH₂", "length_ang": 1.917, "bond_order": 0.48, "charge": -0.73, "hydrogen_bonds_accepted": 0}, {"atoms": "Ga2–O12", "group": "OH₂", "length_ang": 1.905, "bond_order": 0.51, "charge": -0.72, "hydrogen_bonds_accepted": 0}]}], "barrier": {"at_25_C_kJ_per_mol": {"ωB97M-V": 81.1, "PBE0-D3(BJ)": 70.4, "r²SCAN-D4": 65.3, "LC-ωPBE-D3(BJ)": 67.3, "ωB97M-V in C-PCM": 100.3}, "range_over_the_methods_kJ_per_mol": 35.0, "that_range_as_percent_of_ωB97M-V's_barrier": 43, "by_ωB97M-V_it_runs": "from the reactants' complex to saddle 1", "its_parts_by_ωB97M-V_kJ_per_mol": {"energy_in_a_vacuum": 130.3, "the_continuum": -43.5, "zero_point_energy": -10.4, "thermal_enthalpy": -4.1, "minus_T_times_entropy": 8.8}, "the_same_rise_by_the_structures'_B3LYP-D4_kJ_per_mol": 75.3}, "rates": [{"celsius": 25, "barrier_by_ωB97M-V_kJ_per_mol": 81.1, "log10_of_the_rate_per_second_with_1_mol_per_L_of_etchant": {"ωB97M-V": -1.4, "PBE0-D3(BJ)": 0.5, "r²SCAN-D4": 1.4, "LC-ωPBE-D3(BJ)": 1.0, "ωB97M-V in C-PCM": -4.8}}, {"celsius": 80, "barrier_by_ωB97M-V_kJ_per_mol": 82.2, "log10_of_the_rate_per_second_with_1_mol_per_L_of_etchant": {"ωB97M-V": 0.7, "PBE0-D3(BJ)": 2.3, "r²SCAN-D4": 3.0, "LC-ωPBE-D3(BJ)": 2.7, "ωB97M-V in C-PCM": -2.1}}, {"celsius": 160, "barrier_by_ωB97M-V_kJ_per_mol": 95.3, "log10_of_the_rate_per_second_with_1_mol_per_L_of_etchant": {"ωB97M-V": 1.5, "PBE0-D3(BJ)": 3.8, "r²SCAN-D4": 4.4, "LC-ωPBE-D3(BJ)": 2.7, "ωB97M-V in C-PCM": 0.5}}], "net_reaction": {"about": "That bond's reaction with the neutral reagent, between separate molecules in the continuum with no explicit water, each at 1 mol/L but for water, which is pure. Against eight measured equilibria, ωB97M-V's net reactions are 28 kJ/mol (109%) too favourable for the four in which HF replaces a borate's OH, and 6 (47%) off on average for the rest.", "smiles": "O + [OH][Ga]([OH])(<-[OH2])[AsH2] >> [AsH3] + [OH][Ga]([OH])([OH])<-[OH2]", "free_energy_at_25_C_kJ_per_mol": {"ωB97M-V": -3.9, "PBE0-D3(BJ)": 5.7, "r²SCAN-D4": -3.4, "LC-ωPBE-D3(BJ)": -3.9, "CCSD(T)": -2.5, "ωB97M-V in C-PCM": -4.3}, "energy_without_thermal_terms_by_ωB97M-V_kJ_per_mol": 14.1}, "starts_in_the_search": 10481, "series": ["Ga(OH)₂(H₂O) bound to an element of group V, in which what changes is the group that leaves", "M(OH)₂(H₂O)–AsH₂, in which what changes is the element M", "Ga(OH)₂(H₂O)–AsH₂ with each etchant"], "structures_ang": {"the separate cluster": ["O 1.204 1.830 0.206", "Ga 0.105 0.478 -0.433", "O -0.895 -0.061 1.330", "O -1.271 1.436 -1.225", "As 0.986 -1.588 -1.354", "H 2.050 1.479 0.519", "H -0.441 -0.756 1.840", "H -1.039 0.674 1.952", "H -1.886 0.853 -1.692", "H 1.527 -2.030 0.004", "H -0.340 -2.316 -1.146"], "the reactants' complex": ["O 2.060 -1.318 -1.806", "Ga 0.735 -0.028 -1.996", "O 1.179 1.271 -0.604", "O -0.746 -1.025 -1.204", "As 0.035 1.136 -3.994", "O -0.240 -2.317 1.049", "O 1.933 0.377 1.723", "O -0.619 -0.181 2.702", "O -2.255 1.581 1.443", "O -0.660 3.083 -0.178", "O -2.929 0.357 -0.890", "O 2.413 -2.128 0.686", "H 2.848 -1.112 -2.330", "H 1.474 0.921 0.304", "H -3.719 -0.195 -0.792", "H -1.609 -0.508 -1.087", "H 1.465 1.572 -4.304", "H 0.153 -0.123 -4.849", "H 0.489 1.992 -0.443", "H 0.748 -2.415 1.000", "H -0.605 -3.211 1.127", "H 2.226 -0.534 1.491", "H 1.082 0.245 2.200", "H -0.596 -1.039 2.210", "H -0.778 -0.409 3.631", "H -1.706 0.947 1.974", "H -2.908 1.956 2.052", "H -0.319 3.869 0.275", "H -1.263 2.642 0.472", "H -2.803 0.799 -0.012", "H -0.572 -1.531 -0.354", "H 3.103 -2.800 0.787", "H 2.385 -1.874 -0.283"], "saddle 1": ["O 1.374 0.934 0.085", "Ga 0.908 -0.253 -1.288", "O -0.830 -0.938 -0.747", "O 1.883 -1.828 -1.212", "As 0.457 0.929 -3.359", "O -2.226 2.259 -2.989", "O -0.846 1.996 1.266", "O -0.874 -2.214 1.491", "O 1.975 -0.259 2.464", "O 1.801 -2.807 1.281", "O -0.622 -0.039 3.194", "O -2.505 1.136 -0.607", "H 2.015 1.597 -0.214", "H -0.867 -1.443 0.145", "H 0.365 -0.100 3.074", "H 2.769 -1.727 -1.591", "H 1.640 1.821 -3.613", "H 0.587 -0.050 -4.492", "H -1.538 -0.233 -0.720", "H -1.046 1.747 -3.271", "H -2.395 1.912 -2.059", "H -2.113 3.222 -2.908", "H -0.915 1.385 2.033", "H -0.896 -1.508 2.178", "H 0.053 -2.552 1.513", "H 1.828 0.209 1.603", "H 2.032 -1.202 2.199", "H 1.914 -2.521 0.332", "H 2.242 -3.664 1.369", "H -0.780 -0.034 4.150", "H -0.016 1.692 0.817", "H -1.971 1.539 0.144", "H -3.402 0.996 -0.267"], "intermediate 1": ["O -0.645 0.438 2.369", "Ga 0.581 0.414 0.964", "O 2.433 0.390 1.044", "O -0.127 0.597 -0.850", "As 0.444 3.134 1.037", "O -3.019 0.232 1.144", "O 1.820 -2.532 -1.311", "O -0.591 -1.637 -2.199", "O -2.007 -2.202 0.186", "O -2.375 1.927 -0.870", "O 3.500 -0.448 -1.285", "O 0.515 -1.610 0.852", "H -0.591 -0.387 2.876", "H 2.793 1.263 1.262", "H -0.962 1.166 -0.906", "H -0.312 -0.244 -1.367", "H -0.863 3.771 1.439", "H 1.355 3.867 1.990", "H -3.772 0.300 1.749", "H -2.196 0.353 1.698", "H -2.481 -1.388 0.473", "H 2.251 -3.400 -1.325", "H 2.540 -1.847 -1.386", "H 0.278 -2.086 -2.062", "H -0.706 -1.547 -3.157", "H -1.787 -2.055 -0.756", "H -0.429 -1.905 0.690", "H -2.258 2.828 -0.532", "H -2.759 1.412 -0.115", "H 3.166 -0.101 -0.412", "H 4.440 -0.637 -1.145", "H 0.719 3.942 -0.207", "H 1.047 -2.010 0.110"], "saddle 2": ["O -0.646 0.525 2.287", "Ga 0.571 0.238 0.933", "O 2.397 0.389 1.016", "O -0.167 0.628 -0.804", "As 0.549 3.363 0.954", "O -3.045 0.050 1.188", "O 1.791 -2.563 -1.330", "O -0.563 -1.531 -2.253", "O -1.987 -2.274 0.092", "O -2.431 1.890 -0.711", "O 3.577 -0.572 -1.219", "O 0.480 -1.723 0.818", "H -0.489 -0.092 3.020", "H 2.671 1.303 1.187", "H -1.028 1.171 -0.794", "H -0.331 -0.179 -1.388", "H -0.809 4.045 1.004", "H 1.147 4.177 2.089", "H -3.783 0.067 1.816", "H -2.217 0.233 1.713", "H -2.480 -1.493 0.436", "H 2.179 -3.449 -1.385", "H 2.545 -1.911 -1.367", "H 0.289 -2.009 -2.109", "H -0.660 -1.422 -3.211", "H -1.779 -2.060 -0.840", "H -0.472 -2.008 0.625", "H -2.303 2.755 -0.291", "H -2.828 1.316 -0.008", "H 3.207 -0.180 -0.383", "H 4.489 -0.819 -1.006", "H 1.101 4.248 -0.152", "H 1.026 -2.113 0.072"], "the products' complex": ["O -0.269 1.416 1.934", "Ga 0.400 0.072 0.883", "O 2.099 -0.584 1.083", "O 0.167 0.577 -0.952", "As 2.871 2.831 0.319", "O -2.791 1.809 1.135", "O -0.070 -3.572 -0.051", "O 1.033 -1.186 -2.648", "O -3.270 -0.865 1.080", "O -2.166 1.582 -1.497", "O 2.357 -2.555 -0.707", "O -0.744 -1.416 1.212", "H 0.286 2.211 1.883", "H 2.738 0.142 0.978", "H -0.735 0.966 -1.210", "H 0.457 -0.107 -1.646", "H 3.807 4.014 0.537", "H 2.753 3.077 -1.180", "H -3.278 2.488 1.625", "H -1.870 1.773 1.515", "H -3.243 0.125 1.104", "H -0.025 -4.348 0.529", "H 0.867 -3.367 -0.297", "H 1.566 -1.769 -2.052", "H 0.326 -1.752 -2.996", "H -3.654 -1.091 0.219", "H -0.514 -2.282 0.728", "H -2.108 2.434 -1.956", "H -2.498 1.791 -0.588", "H 2.400 -1.835 -0.018", "H 3.228 -2.979 -0.734", "H 1.622 3.645 0.638", "H -1.745 -1.242 1.131"]}, "run_times": ["search by a learned potential (OrbMol-v2) plus a model of solvation (33 atoms): 998 s on 32 vCPUs (Intel Xeon).", "convergence of saddles, with the descents to their ends, by B3LYP-D4 in C-PCM water, in PySCF, 2 runs (33 atoms): 917 to 1,140 s each on 16 vCPUs (AMD EPYC, Intel Xeon).", "relaxation of the lowest candidates by B3LYP-D4 in C-PCM water, in PySCF, 3 runs (33 atoms): 629 to 930 s each on 16 vCPUs (AMD EPYC, Intel Xeon).", "search by a learned potential (OrbMol-v2) plus a model of solvation, 5 runs (11 to 33 atoms): 94 to 1,156 s each on 16 vCPUs (AMD EPYC).", "vibrations by B3LYP-D4 in C-PCM water, in PySCF, 5 runs (33 atoms): 1,112 to 1,283 s each on 32 vCPUs (AMD EPYC).", "def2-TZVPD single points in PySCF, in four functionals in SMD water, and in ωB97M-V also in C-PCM and a vacuum, 5 runs (33 atoms): 729 to 884 s each on 8 vCPUs (AMD EPYC, Intel Xeon).", "relaxation of the lowest candidates by B3LYP-D4 in C-PCM water, in PySCF, 5 runs (3 to 22 atoms): 17 to 239 s each on 4 vCPUs (AMD EPYC).", "vibrations by B3LYP-D4 in C-PCM water, in PySCF, 4 runs (3 to 11 atoms): 7 to 272 s each on 4 vCPUs (AMD EPYC).", "vibrations by B3LYP-D4 in C-PCM water, in PySCF (22 atoms): 265 s on 16 vCPUs (AMD EPYC).", "search by a learned potential (OrbMol-v2) plus a model of solvation, 3 runs (3 to 10 atoms): 10 to 220 s each on 4 vCPUs (AMD EPYC).", "def2-TZVPD single points in PySCF, in four functionals in SMD water, and in ωB97M-V also in C-PCM and a vacuum, 5 runs (3 to 22 atoms): 18 to 389 s each on 4 vCPUs (AMD EPYC, Intel Xeon)."]}